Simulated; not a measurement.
{"formula": "Cs2Li3I5", "space_group": "C2/m", "property": "orbital make-up of the electronic states", "method": {"name": "r²SCAN+rVV10, with Löwdin's projections of the states", "program": "our DFT code", "known_error": "In our tests on 61 crystals, our DFT code and VASP agreed within 0.05 eV on a centre and 1 point on a share nine times in ten, but another choice of orbitals often changes a share by 10 to 60% of itself, and typically moves a centre by 0.1 eV, or by 0.3 for an early metal's d and 0.7 for a metal's p."}, "notes": ["Our DFT code projects the states on free atoms' orbitals, made orthogonal by Löwdin's method, and our own script averages over energy, so counts and shares are approximate.", "A shell's centre is the mean energy of the middle 80% of its filled states, over all its element's atoms, and its marks are the means around their 10% and 90% points. Its count includes its share of the bonds, so a formally empty shell has one too.", "Energies are from the valence-band top, and states are counted down to −17 eV. A shell may have gaps between its marks, so its centre is a mean and needn't be a level. Weight in a distant band can pull a mark far out, and the centre too.", "The shares of the highest filled and the lowest empty state are means over any states that are degenerate with them. Those within 0.3 eV can differ, since a flatter band nearby can outweigh that state.", "The empty d shell of Cs isn't projected on, so the other atoms' shares take in part of that weight.", "These states are calculated without spin–orbit coupling, which would split Cs 5p and I 5p.", "The remaining notes are on the crystal's structure and ground state.", "The gap of a halide in r²SCAN+rVV10 is typically 25 to 35% too narrow, by our tests.", "With spin–orbit coupling a gap in r²SCAN+rVV10 is usually too narrow, so it needn't be nearer the real one than the gap without."], "caution": "Some of these results are doubtful; see the notes after them.", "values": {"filled_shells": {"Cs 5p": {"electrons_per_atom": 6.0, "centre_eV": -7.2, "lower_mark_eV": -7.3, "upper_mark_eV": -7.1}, "I 5p": {"electrons_per_atom": 5.7, "centre_eV": -1.03, "lower_mark_eV": -2.0, "upper_mark_eV": -0.3}}, "shares_within_0.3_eV_of_the_valence_band_top_percent": {"I 5p": 98, "the rest": 2}, "shares_within_0.3_eV_of_the_conduction_band_bottom_percent": {"I 5p": 1, "the rest": 99}, "shares_of_the_highest_filled_state_percent": {"I 5p": 99, "the rest": 1}, "shares_of_the_lowest_empty_state_percent": {"the rest": 100}}, "structure": {"cell": {"a": 16.652, "b": 4.653, "c": 10.834, "beta": 115.58}, "sites": [["Cs", "4i", 0.1841, 0, 0.7256], ["Li", "2a", 0, 0, 0], ["Li", "4i", 0.4489, 0, 0.7071], ["I", "2d", 0, 0.5, 0.5], ["I", "4i", 0.1418, 0, 0.3079], ["I", "4i", 0.3972, 0, 0.0588]], "relaxed_in": "r²SCAN+rVV10", "starting_structure": "a calculated one from the Materials Project"}, "ground_state": {"method": "r²SCAN+rVV10", "program": "our DFT code", "energy_above_hull_meV_per_atom": 0, "magnetic_order": "none"}, "notes_on_the_results": {"notes": ["The highest energy at which Cs 5p holds most of the states is −7.05 eV, and the next band begins 4.75 eV above that.", "The rest of the states lies in shells that aren't named, such as most elements' outer s, or in no orbital, as between the atoms. At the conduction-band bottom it is so large that the named shells are a poor description. Most metals' empty p shells aren't projected on, so their neighbours' counts and shares take in part of that weight."]}, "run_times": {"this_property": ["Our DFT code, r²SCAN+rVV10 single point with density of states (10 atoms, 6×6×6 k-mesh, 13×13×13 k-mesh for the density of states): 81 s on 16 vCPUs (AMD EPYC)."]}}